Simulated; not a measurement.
{"formula": "ZrAl3", "space_group": "I4/mmm", "property": "relaxed structure and ground state", "method": {"name": "r²SCAN+rVV10", "program": "dft", "in_general": "The crystal is relaxed with density functional theory in a plane-wave PAW code, using r²SCAN+rVV10, with spin. That is r²SCAN, a meta-GGA functional, with the nonlocal rVV10 term for dispersion forces. DFT starts from a learned potential's guess (PET-MAD or PET-OMat) where that lies near the starting structure, and from the starting structure too where the guess goes far. A few collinear magnetic orders are tried wherever a moment survives, and the relaxation keeps the starting symmetry unless such an order lowers it. All this is at 0 K, for perfectly ordered crystals, without zero-point energy, spin–orbit coupling or a Hubbard U."}, "structure": {"cell": {"a": 3.994, "c": 17.202}, "sites": [["Zr", "4e", 0, 0, 0.1189], ["Al", "4c", 0, 0.5, 0], ["Al", "4d", 0, 0.5, 0.25], ["Al", "4e", 0, 0, 0.3746]], "relaxed_in": "r²SCAN+rVV10", "starting_structure": "a measured one from the Crystallography Open Database", "before_relaxation": {"space_group": "I4/mmm", "cell": {"a": 3.999, "c": 17.283}, "sites": [["Zr", "4e", 0, 0, 0.1189], ["Al", "4c", 0, 0.5, 0], ["Al", "4d", 0, 0.5, 0.25], ["Al", "4e", 0, 0, 0.375]]}}, "values": {"volume_Å3_per_atom": 17.15, "density_g_per_cm3": 4.17, "formation_energy_eV_per_atom": -0.526, "cohesive_energy_eV_per_atom": 4.83, "band_gap_eV": 0.0, "magnetic_order": "none"}, "measured": ["Measured at an unlisted temperature: a = 3.999 Å and c = 17.283 Å (Ma et al., Acta Crystallographica B, 1992; COD 2100751). The relaxed volume is 0.7% smaller. In the measured cell, the relaxed fractional coordinates put every atom within 0.01 Å of its measured place."], "notes_on_the_results": {"notes": ["Relaxed ZrAl₃: space group I4/mmm, 8 atoms in the primitive cell, 17.15 Å³ per atom, 4.17 g/cm³", "Neighbours: Zr has 12 Al (4 at 2.83, 4 at 2.86 and 4 at 3.01 Å) [cuboctahedron]. Al1 has 8 Al (4 at 2.82 and 4 at 2.94 Å) and 4 Zr at 2.86 Å [cuboctahedron]. Al2 has 8 Al (4 at 2.82 and 4 at 2.93 Å) and 4 Zr at 3.01 Å [cuboctahedron]. Al3 has 4 Zr at 2.83 Å and 8 Al (4 at 2.93 and 4 at 2.94 Å) [cuboctahedron]. The shortest Zr–Zr distance is 3.99 Å.", "Formation energy: −0.526 eV per atom, from ω-Zr (space group P6/mmm, lower in r²SCAN+rVV10 than its usual form) and fcc Al (space group Fm-3m).", "Cohesive energy: 4.83 eV per atom, from free atoms. The elements' own are Zr 5.98, Al 3.74. The calculated values leave out spin–orbit coupling, which lowers the cohesive energy of this crystal by 0.03 eV per atom, to 4.80. That estimate has only the changes in the elements' own cohesive energies.", "Magnetism: no moments survive from a start with parallel spins.", "Band gap (r²SCAN+rVV10): none, so it is a metal. The density of states at the Fermi level, averaged over about 0.1 eV, is 0.24 per eV per atom."]}, "run_times": {"this_calculation": ["r²SCAN+rVV10 single point, 4 runs (8 atoms): from 7 s (243 k-points, light settings) to 10 s (675 k-points) on 4 vCPUs, summing to 36 s.", "r²SCAN+rVV10 relaxation (8 atoms, 243 k-points, 5 steps): 5 s on 16 vCPUs (Intel Xeon).", "r²SCAN+rVV10 single point with band energies (8 atoms, 400 k-points, bands at 157 k-points): 7 s on 16 vCPUs (Intel Xeon).", "Together these used 5.6 vCPU-minutes."]}}